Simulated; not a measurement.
{"formula": "NaPdH2", "space_group": "P4/mmm", "property": "electric field gradients and quadrupole couplings", "method": {"name": "r²SCAN", "program": "our DFT code", "known_error": "In our tests on 74 crystals, 83 quadrupole couplings of various elements lay typically 10% from the measured ones, and within 25% four times in five, though small ones can be far off."}, "notes": ["The gradients are for atoms at rest. Vzz is the tensor's principal value of largest size. A coupling is the size of eQVzz/h, for the isotope's tabulated quadrupole moment Q (Stone, IAEA, INDC(NDS)-0833, 2021).", "The gradient at Pd is what is left of large parts that cancel. In our repeats of gradients over 0.3 × 10²¹ V/m² that passed our other checks, our DFT code's and VASP's sizes differed by over a quarter at 3 of 36 sites of Pd and 12 of 55 of Pt.", "Our tests had no ²H."], "caution": "Some of these results are doubtful; see the notes after them.", "values": {"sites": {"Na": {"Vzz_1e21_V_per_m2": -0.11, "asymmetry": 0.0, "Vzz_axis": "along c", "isotope": "23Na", "quadrupole_coupling_size_MHz": 0.27, "highest_NQR_line_MHz": 0.135}, "Pd": {"Vzz_1e21_V_per_m2": 9.28, "asymmetry": 0.0, "isotope": "105Pd", "quadrupole_coupling_size_MHz": 148, "highest_NQR_line_MHz": 44.4}, "H": {"Vzz_1e21_V_per_m2": 0.89, "asymmetry": 0.03, "isotope": "2H", "quadrupole_coupling_size_MHz": 0.062, "highest_NQR_line_MHz": 0.047}}}, "structure": {"cell": {"a": 3.549, "c": 3.427}, "sites": [["Na", "1a", 0, 0, 0], ["Pd", "1d", 0.5, 0.5, 0.5], ["H", "2e", 0, 0.5, 0.5]], "relaxed_in": "r²SCAN", "starting_structure": "a calculated one, made by putting other elements into a structure from the Materials Project or the Crystallography Open Database and relaxing it with the learned potential PET-OMat"}, "ground_state": {"method": "r²SCAN", "program": "our DFT code", "energy_above_hull_meV_per_atom": 0, "magnetic_order": "none"}, "notes_on_the_results": {"notes": ["At Pd and H, a coarser mesh of k-points may change the gradient by up to a quarter, or by 0.04 × 10²¹ V/m² where it is small."]}, "run_times": {"this_property": ["Our DFT code, r²SCAN single point with electric field gradients (4 atoms, 22,264 k-points): 10 s on 16 vCPUs (Intel Xeon).", "Our DFT code, r²SCAN single point with electric field gradients (4 atoms, 8,704 k-points): 6 s on 4 vCPUs (AMD EPYC).", "Together these used 3.1 vCPU-minutes."]}}